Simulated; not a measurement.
{"formula": "TiPt2Zn3", "space_group": "C2/m", "property": "optical response and colour of a metal", "method": {"name": "r²SCAN", "program": "dft", "known_error": "In our tests on 21 metals, its reflectance near 633 nm missed the measured one by 4 percentage points in the median, but by 19 to 28 in copper, TiN and AuAl₂, and in an earlier test by 38 in VN."}, "notes": ["The spectrum is that of independent particles, without local fields or spin–orbit coupling. The free electrons' damping isn't calculated, but taken as 0.1 eV. The transitions between bands are smeared by 0.1 eV, and their lifetimes, which would smooth peaks and dips, are left out.", "A reflectance is a flat surface's at normal incidence, and the colour is that of its mirror reflection in daylight. They and ε are means over polarisations. The film is free-standing and has that mean ε, and the sunlight is AM1.5G. The sphere is far smaller than the wavelength, and a value for a range is a mean over photon energy. The dip is the lowest clear local minimum from 390 to 750 nm, and its place is only rough.", "The lowest plasmon is taken as the first energy at which ε₁ rises through zero with an ε₂ under 2, or under 5 if that zero is sharp. The strongest peak of energy loss can lie far higher. Over 8 eV ε₁ often grazes zero, so the plasmon can be many eV wide, and another zero could have counted. Its energy hasn't been tested against measurement."], "values": {"unscreened_plasma_energy_of_free_electrons_eV": 3.07, "least_unscreened_plasma_energy_over_polarisations_eV": 1.8, "polarisation_of_plasmon_and_onset": "in the direction in which the crystal conducts best", "lowest_plasmon_eV": 13.13, "interband_onset_eV": null, "reflectance_percent": {"450 nm": 53, "550 nm": 56, "633 nm": 54, "650 nm": 54}, "permittivity_at_633_nm": {"ε1": 8.8, "ε2": 26}, "dip_in_reflectance": {"wavelength_nm": 450, "reflectance_percent": 53}, "interband_ε2": {"0.5 eV": 43, "0.75 eV": 38, "1 eV": 32, "1.25 eV": 33, "1.5 eV": 30, "2 eV": 26, "3 eV": 21, "5 eV": 8.8}, "colour_CIELAB": {"L*": 79, "a*": -1, "b*": 1, "C*": 1}, "sunlight_absorbed_by_an_opaque_piece_percent": 43, "daylight_through_a_10_nm_film_percent": 17, "width_of_hyperbolic_range_eV": 0.0, "absorption_of_a_small_sphere_in_water_um2_per_um3": {"400 to 700 nm": 10, "700 to 1350 nm": 4.0}, "mean_interband_ε2_from_800_to_2500_nm": 35}, "structure": {"cell": {"a": 14.107, "b": 3.737, "c": 7.937, "beta": 123.81}, "sites": [["Ti", "4i", 0.0945, 0, 0.2174], ["Pt", "4i", 0.2406, 0, 0.6256], ["Pt", "4i", 0.4222, 0, 0.0553], ["Zn", "4i", 0.0798, 0, 0.7051], ["Zn", "4i", 0.2512, 0, 0.1206], ["Zn", "4i", 0.4162, 0, 0.5417]], "relaxed_in": "r²SCAN", "starting_structure": "a calculated one from the Alexandria database"}, "ground_state": {"method": "r²SCAN", "program": "dft", "energy_above_hull_meV_per_atom": 36, "magnetic_order": "none"}, "notes_on_the_results": {"notes": ["The free electrons' plasma energy is 3.07 eV (4.2 along b, 2.7 at 45° from a and 1.8 at 11° from c). The plasmon is given for light polarised in the direction in which the crystal conducts best. That polarisation's ε₁ first rises through zero at 0.85 eV, but with an ε₂ of 28 that is too damped to count as a plasmon. The lowest zero that is sharp, or has little loss, is the plasmon at 13.13 eV.", "For light polarised in the direction in which the crystal conducts best, the ε₂ of the transitions between bands is already over 1 at 0.3 eV, the lowest energy that is looked at, so no onset is given. A clear window, in which it stays under 1 just above the plasmon, is looked for only where the plasmon lies under 5 eV.", "At 633 nm, depending on the polarisation, the reflectance runs from 52 to 56%, a contrast of 5 points by the unrounded values.", "The absorption of a small sphere of it in water has no strong, clear peak between 0.5 and 5 eV, but rises to 61 μm² per μm³ by 5 eV. The sphere's plasmon needs ε₁ near −3.5 and a small ε₂.", "From 2.54 eV to 3.35 eV, ε₁ is negative for one polarisation and positive for another, and that is the widest of several such stretches. But to count as hyperbolic it has to be larger in size than ε₂ in both, and no such range is 0.05 eV wide. Within that stretch it comes nearest at 3.16 eV, where ε is −4.0 + 22i at 23° from a and 4.3 + 24i at 57° from c."]}, "run_times": {"this_property": ["r²SCAN single point with independent-particle optics (12 atoms, 360 k-points, 180-point k-mesh for the optics, 169 bands, k·p interpolation between the k-points): 64 s on 16 vCPUs (AMD EPYC)."]}}